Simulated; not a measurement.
{"formula": "Y3RuIr2In2Sn", "space_group": "Amm2", "property": "Mössbauer parameters", "of": {"nucleus": "119Sn"}, "method": {"name": "r²SCAN", "program": "dft", "known_error": "In our tests its isomer shifts missed 27 measured ones by 0.12 mm/s on average, and its splittings were typically a quarter off, and too large for tin(II)."}, "notes": ["The parameters are for atoms at rest. Velocities are for the γ ray of 23.87 keV. The splitting has the sign of eQVzz, for the excited level's tabulated quadrupole moment Q of −132 mb (Stone, IAEA, INDC(NDS)-0833, 2021).", "The isomer shift is against CaSnO₃ or SnO₂, from the density at the nucleus by a straight line that is fitted to the measured shifts of 27 sites. How well it ranks similar crystals hasn't been tested.", "Spin–orbit coupling is left out, which can move the gradients at and beside Ir, In and Sn. In our tests it moved some heavy elements' by next to nothing, and Bi's in Bi₂Se₃ by over half."], "values": {"sites": {"Sn": {"isomer_shift_mm_per_s": 1.67, "quadrupole_splitting_mm_per_s": -0.42, "Vzz_1e21_V_per_m2": 4.87, "asymmetry": 0.44, "Vzz_axis": "along b"}}}, "structure": {"cell": {"a": 3.894, "b": 13.029, "c": 7.501}, "sites": [["Y", "2a", 0, 0, 0], ["Y", "4d", 0, 0.2035, 0.3853], ["Ru", "2a", 0, 0, 0.5781], ["Ir", "4e", 0.5, 0.1661, 0.0923], ["In", "4e", 0.5, 0.1277, 0.7192], ["Sn", "2b", 0.5, 0, 0.3328]], "relaxed_in": "r²SCAN", "starting_structure": "a calculated one from the Open Quantum Materials Database"}, "ground_state": {"method": "r²SCAN", "program": "dft", "energy_above_hull_meV_per_atom": 19, "magnetic_order": "none"}, "notes_on_the_results": {"notes": ["By Löwdin's projections, Sn's valence shell holds 1.30 s and 2.79 p electrons, of which the p orbital along the axis of Vzz holds 0.93 electrons, and the two across it 0.93 each on average. These counts move charge from anions to cations, so they compare only between sites with like neighbours, and to about 0.03 electron. In our tests an imbalance of under 0.2 electron followed the gradient poorly. In a few test crystals an s electron was worth about +3.6 mm/s of shift, and a p electron −0.4."]}, "run_times": {"this_property": ["r²SCAN single point with electric field gradients, 2 runs (9 atoms): 23 s (1,040 k-points) and 38 s (2,112 k-points) on 16 vCPUs (AMD EPYC).", "r²SCAN single point (9 atoms, 480 k-points): 50 s on 4 vCPUs (AMD EPYC).", "Together these used 20 vCPU-minutes."]}}